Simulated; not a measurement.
{"formula": "Mg2Pt9Ge", "space_group": "P4/mmm", "property": "optical response and colour of a metal", "method": {"name": "r²SCAN", "program": "dft", "known_error": "In our tests on 21 metals, its reflectance near 633 nm missed the measured one by 4 percentage points in the median, but by 19 to 28 in copper, TiN and AuAl₂, and in an earlier test by 38 in VN."}, "notes": ["The spectrum is that of independent particles, without local fields or spin–orbit coupling. The free electrons' damping isn't calculated, but taken as 0.1 eV. The transitions between bands are smeared by 0.1 eV, and their lifetimes, which would smooth peaks and dips, are left out.", "A reflectance is a flat surface's at normal incidence, and the colour is that of its mirror reflection in daylight. They and ε are means over polarisations. The film is free-standing and has that mean ε, and the sunlight is AM1.5G. The sphere is far smaller than the wavelength, and a value for a range is a mean over photon energy.", "The lowest plasmon is taken as the first energy at which ε₁ rises through zero with an ε₂ under 2, or under 5 if that zero is sharp. The strongest peak of energy loss can lie far higher. Over 8 eV ε₁ often grazes zero, so the plasmon can be many eV wide, and another zero could have counted. Its energy hasn't been tested against measurement."], "structure": {"cell": {"a": 3.919, "c": 11.831}, "sites": [["Mg", "2g", 0, 0, 0.3349], ["Pt", "1c", 0.5, 0.5, 0], ["Pt", "2e", 0, 0.5, 0.5], ["Pt", "2h", 0.5, 0.5, 0.3332], ["Pt", "4i", 0, 0.5, 0.1669], ["Ge", "1a", 0, 0, 0]], "relaxed_in": "r²SCAN", "starting_structure": "a calculated one from the Alexandria database"}, "values": {"unscreened_plasma_energy_of_free_electrons_eV": 4.46, "least_unscreened_plasma_energy_over_polarisations_eV": 3.85, "polarisation_of_plasmon_and_onset": "across c", "lowest_plasmon_eV": 20.23, "interband_onset_eV": null, "reflectance_percent": {"450 nm": 61, "550 nm": 66, "633 nm": 61, "650 nm": 61}, "permittivity_at_633_nm": {"ε1": 3.0, "ε2": 36}, "interband_ε2": {"0.5 eV": 46, "0.75 eV": 39, "1 eV": 32, "1.25 eV": 27, "1.5 eV": 31, "2 eV": 36, "3 eV": 17, "5 eV": 6.4}, "colour_CIELAB": {"L*": 84, "a*": -3, "b*": 2, "C*": 4}, "sunlight_absorbed_by_an_opaque_piece_percent": 38, "daylight_through_a_10_nm_film_percent": 12, "width_of_hyperbolic_range_eV": 0.0, "absorption_of_a_small_sphere_in_water_um2_per_um3": {"400 to 700 nm": 11, "700 to 1350 nm": 4.2}, "mean_interband_ε2_from_800_to_2500_nm": 34}, "ground_state": {"method": "r²SCAN", "program": "dft", "energy_above_hull_meV_per_atom": 27, "magnetic_order": "none"}, "notes_on_the_results": {"notes": ["The free electrons' plasma energy is 4.46 eV (4.7 across c and 3.9 along c). The plasmon is given for light polarised across c, where the crystal conducts best. That polarisation's ε₁ first rises through zero at 1.14 eV, but with an ε₂ of 29 that is too damped to count as a plasmon. The lowest zero that is sharp, or has little loss, is the plasmon at 20.23 eV.", "Up to 8 eV, the mean ε₂ of the transitions between bands has a local peak of 36 at 2.0 eV. For light polarised across c, the ε₂ of the transitions between bands is already over 1 at 0.3 eV, the lowest energy that is looked at, so no onset is given. A clear window, in which it stays under 1 just above the plasmon, is looked for only where the plasmon lies under 5 eV.", "At 633 nm, depending on the polarisation, it reflects 62% across c and 60% along c, a contrast of 3 points by the unrounded values.", "The absorption of a small sphere of it in water has no strong, clear peak between 0.5 and 5 eV, but rises to 76 μm² per μm³ by 5 eV. The sphere's plasmon needs ε₁ near −3.5 and a small ε₂.", "From 6.61 eV to 6.85 eV, ε₁ is negative for one polarisation and positive for another, and that is the widest of several such stretches. But to count as hyperbolic it has to be larger in size than ε₂ in both, and no such range is 0.05 eV wide. Within that stretch it comes nearest at 6.67 eV, where ε is −0.23 + 5.0i across c and 0.26 + 5.1i along c."]}, "run_times": {"this_property": ["r²SCAN single point with independent-particle optics (12 atoms, 324 k-points, 162-point k-mesh for the optics, 201 bands, k·p interpolation between the k-points): 2.1 min on 4 vCPUs (AMD EPYC)."]}}